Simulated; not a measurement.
{"formula": "Sc2O2S", "space_group": "P6_3/mmc", "property": "point defect", "of": {"defect": "Cl on O's site"}, "method": {"name": "r²SCAN supercell at one k-point, searched from several starting structures in PBEsol, corrected for its size, and set against HSE06's band edges", "program": "VASP 6.6.1, with our DFT code for the band edges and the permittivity, and pydefect 0.10.1 for the correction", "known_error": "Twenty donors' levels were 0.15 eV from measured ones on average, but the seven deeper than 0.1 eV were 0.4 off and the worst 1.4; formation energies were 0.5 eV off for Schottky and Frenkel pairs, nearly all in halides, and a like calculation of neutral oxygen vacancies was 0.8 eV off."}, "notes": ["Charges from +1 to −1 were calculated, in a supercell of 90 atoms whose images lie 10.6 Å apart. There, at one mean-value k-point, away from Γ, VASP relaxed ten defect structures with PBEsol, and then, with r²SCAN, the best at each charge that the defect held. A relaxation stops, often at its first step in the second functional, once it is predicted to gain under 4 meV more in the first or 8 meV in the second, and that gain is counted. One that runs out of steps may have up to 50 meV left. The size correction (after Kumagai and Oba) uses a static permittivity of 15.2 to 19.6 by axis.", "The remaining notes are on the crystal's structure and ground state.", "The gap in r²SCAN is typically 20 to 30% too narrow, by our tests."], "caution": "Some of these results are doubtful; see the notes after them.", "values": {"host_band_gap_eV": 3.18, "stable_charges": [1, 0], "further_charges_may_be_stable": true, "transition_levels": [{"charges": "+1/0", "above_valence_band_eV": null, "below_conduction_band_eV": null}], "formation_energy_with_fermi_level_at_valence_band_top_eV": {"+1": 0.43, "0": null}, "formation_energy_with_fermi_level_in_mid_gap_eV": 2.02, "growth_for_these_energies": {"favours_the_defect": "most", "chemical_potentials_from_elements_at_0_K_eV": {"Cl": -2.94, "O": -5.53}, "in_equilibrium_with": ["solid Sc₂O₃ from the Materials Project", "solid Sc₅S₆ from Alexandria", "solid ScOCl (structure by analogy)"]}, "unpaired_electrons": {"+1": 0, "0": 1}}, "structure": {"cell": {"a": 3.528, "c": 12.543}, "sites": [["Sc", "4f", "1/3", "2/3", 0.1065], ["O", "4f", "1/3", "2/3", 0.5652], ["S", "2b", 0, 0, 0.25]], "relaxed_in": "r²SCAN", "starting_structure": "a measured one from the Crystallography Open Database"}, "ground_state": {"method": "r²SCAN", "program": "our DFT code", "energy_above_hull_meV_per_atom": 0, "magnetic_order": "none"}, "notes_on_the_results": {"notes": ["Aligned by the mean electrostatic potential, HSE06's valence-band top lies 0.35 eV below r²SCAN's, and its conduction-band bottom 0.47 eV above r²SCAN's, whose gap is 2.36 eV with the supercell's settings. Unless it is said below, a deep level stays put while those edges move, so its depth changes by that edge's shift.", "It isn't known whether the defect can turn negative.", "At a charge of +1, it has 4 Sc at 2.39 to 2.47 Å and 3 O at 2.67 Å, where O had 4 Sc at 2.10 to 2.15 Å and 3 O at 2.61 Å. At a charge of 0 the defect has the localised electron. 36% of its orbital is on one Sc, with 27% in all on two more Sc nearby. The first Sc's 3 bonds to O, of 2.03 to 2.30 Å, lengthen by 0.02 Å, its bond to Cl, of 2.39 Å, lengthens by 0.03 Å, and its 3 bonds to S, of 2.49 to 2.79 Å, lengthen by between 0.00 and 0.08 Å.", "The following capture's numbers are only for information, and aren't settled, since the energy of one of its two charges isn't. At a charge of 0 the defect can capture a hole from the valence-band top, which frees 2.80 eV. The atoms then move, by 1.2 amu^½ Å in mass-weighted distance, and give 0.55 eV to phonons, so the emission peaks at 2.25 eV. Of that relaxation, 0.17 eV is the correction for the cell's size, mostly for the ions' polarisation beyond it. The motion and its forces are only those within the cell. By the forces that set off that motion, the phonons' mean energy is 61 meV, and so the Huang–Rhys factor is 9.0. That makes the band 0.43 eV wide at half its height in the cold, and 0.47 eV at 300 K. The two states' parabolas cross 2.3 eV up, which is the classical barrier to capture without light. Any error in HSE06's gap passes into these energies.", "At a charge of −1 the extra electrons spread widely from each of the search's usual starting structures that settled in PBEsol, whose conduction band lies too low. So four distorted starting structures were relaxed again at a k-point where that band lies 0.45 eV higher. None gave a settled structure with those electrons localised in the gap. A DX centre isn't ruled out.", "At a charge of 0 the electron is loosely trapped. In our tests such ones came out up to 1.1 eV deeper than in HSE06, so that charge's energy and levels aren't settled.", "These numbers aren't settled, and are only for information. With the Fermi level at the valence-band top, the formation energy came out at 3.23 eV at a charge of 0. A localised carrier's energy is from an orbital of the distorted cell without it, and moves with its band edge from r²SCAN to HSE06. Counted from the valence-band top, the runs put the level (+1/0) at 2.80 eV.", "Cl₂ and O₂ are taken as no richer than at 1000 K and 1 bar, and all else is at 0 K. The supercell's shape and volume were held, and the strain around this Cl reaches its images, so the formation energies may be too high or too low.", "Only the nearest neighbours are listed, so longer bonds may be left out. HSE06 often makes so wide a gap too narrow, by a few tenths of an eV or, in the widest, by over 2 eV, so levels may lie further from one edge or both than is given, and one just inside the true gap may be missed. The edges' error also passes into the formation energies of charged states, and of those with a shallow or localised carrier."]}, "run_times": {"this_property": ["Our DFT code, r²SCAN single point (10 atoms, 98 k-points): 7 s on 4 vCPUs (AMD EPYC).", "Our DFT code, HSE06 single point with band energies (10 atoms, 98 k-points, bands at 1 k-point): 37 s on 16 vCPUs (AMD EPYC).", "Our DFT code, r²SCAN single point with band energies (10 atoms, 192 k-points, bands at 4 k-points): 7 s on 4 vCPUs (AMD EPYC).", "Our DFT code, r²SCAN DFPT Γ-point phonons, permittivity and Born charges with their ground state (10 atoms, 98 k-points, further k-points of its own for the field's response): 21 s on 16 vCPUs (AMD EPYC).", "pydefect, finite-size charge corrections, 13 runs: 2 to 3 s each on 4 vCPUs (AMD EPYC), summing to 29 s.", "Its runs, timed or not, include those on the perfect crystal, and any on an element, but not those behind its hull of competing phases."]}}